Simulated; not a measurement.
{"formula": "HgCd3Se4", "space_group": "P-43m", "property": "spin–orbit splittings at the band edges", "method": {"name": "r²SCAN with spin–orbit coupling", "program": "dft", "known_error": "In our tests on 11 semiconductors with no atom heavier than tellurium, r²SCAN's split-off energies were typically 5% under the measured ones (in Carrier and Wei, arXiv:cond-mat/0403409), while its gaps are usually too narrow, and its spin splittings have had only one test against measurement (Sakano et al., arXiv:1205.3005)."}, "notes": ["The bands, and so the gap, were made self-consistent with spin–orbit coupling, with no atom moved.", "The remaining notes are on the crystal's structure and ground state.", "Without spin–orbit coupling, a narrow gap in r²SCAN+rVV10 of a compound of Sb, Te, Hg or Tl can be too wide as well as too narrow.", "With spin–orbit coupling a gap in r²SCAN+rVV10 is usually too narrow, so it needn't be nearer the real one than the gap without."], "structure": {"cell": {"a": 6.113}, "sites": [["Hg", "1a", 0, 0, 0], ["Cd", "3c", 0, 0.5, 0.5], ["Se", "4e", 0.2516, 0.2516, 0.2516]], "relaxed_in": "r²SCAN+rVV10", "starting_structure": "a calculated one from the Alexandria database"}, "values": {"r²SCAN_gap_without_the_coupling_eV": 0.61, "r²SCAN_gap_with_the_coupling_eV": 0.5, "valence_top_at": "Γ", "conduction_bottom_at": "Γ", "valence_split_off_energy_eV": 0.32, "valence_spin_splitting_meV": 3, "conduction_spin_splitting_meV": 0, "conduction_spin_splitting_coefficient_α_eV_Å": "under 0.05"}, "ground_state": {"method": "r²SCAN+rVV10", "program": "dft", "energy_above_hull_meV_per_atom": 9, "magnetic_order": "none"}, "notes_on_the_results": {"notes": ["Without the coupling, the valence edge at Γ is a threefold level. With it, the edge there is fourfold, counting spins, and a twofold level lies 322 meV lower, which is the split-off energy.", "Without the coupling, the conduction edge isn't a threefold level that lies clear of the other bands, so it gets no split-off energy.", "Spins at the valence edge: the band's two branches lie 3.4 meV apart. The edge lies 0.019 Å⁻¹ from Γ, where time reversal makes them meet, and under 1 meV higher than the band there. At Γ the level is fourfold, or nearly, so no one Rashba coefficient describes it. In the directions that were tried, a step of 0.004 Å⁻¹ parts the two levels nearest the gap as an α of up to 0.09 eV Å would, which doesn't count.", "Spins at the conduction edge: the band's two branches lie within 1 meV of each other. Near Γ they have no splitting that is linear in k, or one with a coefficient under 0.05 eV Å."]}, "run_times": {"this_property": ["r²SCAN single point, 2 runs (8 atoms): 4 s (54 k-points) and 7 s (256 k-points) on 4 vCPUs (AMD EPYC).", "r²SCAN single point with band energies, 2 runs (8 atoms, 5×5×5 k-mesh): 6 s (bands at 2 k-points) and 13 s (bands at 36 k-points) on 4 vCPUs (AMD EPYC).", "r²SCAN+SOC single point with band energies (8 atoms, 5×5×5 k-mesh, with a search for the band edges): 99 s on 16 vCPUs (Intel Xeon).", "Together these used 28 vCPU-minutes."]}}